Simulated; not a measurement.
{"formula": "Ti2WGe2", "space_group": "P4/mbm", "property": "relaxed structure and formation energy", "method": {"name": "r²SCAN", "program": "dft", "known_error": "On alloys and other crystals with few anions or none in our tests, it missed measured formation enthalpies by 0.05 eV per atom and volumes by 1.5% on average. Its competing phases and elements may have used any of our builds. Put on one zero, their energies agreed within 0.13 meV per atom in nine of ten, but about one magnetic run in fifty ended in another state."}, "notes": ["A learned potential took the relaxation's first steps, and DFT finished it. No distortion of lower symmetry was looked for, except any that an order of spins or orbitals brings, so the crystal may be unstable against one.", "The values with spin–orbit coupling rest on a further run, with no atom moved. All the others leave it out.", "The hull is built from a list of measured and predicted phases of these elements, in the same method. Most of those were relaxed by a learned potential and then loosely by DFT, which in a few left the potential's cell as it was.", "In our tests the cohesive energies of 22 transition metals missed by 0.4 eV per atom on average, and a compound carries its elements' errors in proportion.", "The states at the Fermi level are averaged over about 0.1 eV.", "The formation energy is relative to ω-Ti (lower in r²SCAN than its usual form), bcc W and diamond Ge.", "Our list of phases has no other structure of this formula, so none was compared."], "values": {"formation_energy_eV_per_atom": -0.512, "energy_above_hull_meV_per_atom": 30, "cohesive_energy_eV_per_atom": 5.53, "band_gap_eV": 0.0, "states_at_fermi_level_per_eV_per_atom": 0.31, "unenhanced_sommerfeld_coefficient_mJ_per_K2_per_mol_of_atoms": 0.73, "density_g_per_cm3": 9.12, "volume_Å3_per_atom": 15.47, "magnetic_order": "none", "formation_energy_with_spin_orbit_eV_per_atom": -0.506, "band_gap_with_spin_orbit_eV": 0.0, "states_at_fermi_level_with_spin_orbit_per_eV_per_atom": 0.27, "dimensions_of_bonding": 3, "is_polar": false, "nearest_neighbours_Å": {"Ge–Ge": 2.49, "Ti–Ge": 2.55, "W–Ge": 2.59}, "neighbours": {"Ti": "6 Ge (2 at 2.55 and 4 at 2.68 Å), 4 W at 3.02 Å and 7 Ti (1 at 3.21, 4 at 3.48 and 2 at 3.51 Å)", "W": "4 Ge at 2.59 Å, 8 Ti at 3.02 Å and 2 W at 3.51 Å", "Ge": "1 Ge at 2.49 Å, 6 Ti (2 at 2.55 and 4 at 2.68 Å) and 2 W at 2.59 Å"}, "lowest_mixture_of_other_formulas": [{"formula": "Ti9WGe8", "space_group": "P-1", "share_of_atoms": 0.8, "formation_energy_eV_per_atom": -0.679, "structure_is_from": "our own calculations"}, {"formula": "W", "share_of_atoms": 0.156}, {"formula": "Ge", "share_of_atoms": 0.044}], "energy_above_that_mixture_meV_per_atom": 30}, "structure": {"cell": {"a": 6.638, "c": 3.511}, "sites": [["Ti", "4g", 0.171, 0.671, 0], ["W", "2b", 0, 0, 0.5], ["Ge", "4h", 0.3676, 0.8676, 0.5]], "relaxed_in": "r²SCAN", "before_relaxation": {"source": "a calculated one from the Alexandria database", "space_group": "P4/mbm", "cell": {"a": 6.684, "c": 3.519}, "sites": [["Ti", "4g", 0.1704, 0.6704, 0], ["W", "2b", 0, 0, 0.5], ["Ge", "4h", 0.3671, 0.8671, 0.5]]}}, "notes_on_the_results": {"notes": ["No lower state came from starting with parallel spins."]}, "run_times": {"relaxation_and_ground_state": ["The learned potential PET-MAD, first guess at the structure, which DFT may not use (10 atoms): 20 s on 4 vCPUs (AMD EPYC).", "r²SCAN single point, 5 runs (10 atoms): from 9 s (216 k-points, light settings) to 18 s (576 k-points) on 4 vCPUs (AMD EPYC), summing to 67 s.", "r²SCAN relaxation (10 atoms, 224 k-points, 5 steps): 17 s on 4 vCPUs (AMD EPYC).", "r²SCAN single point with band energies (10 atoms, 300 k-points, bands at 158 k-points): 7 s on 16 vCPUs (AMD EPYC).", "r²SCAN single point with density of states (10 atoms, 108 k-points, 864-point k-mesh for the density of states): 17 s on 4 vCPUs (AMD EPYC).", "r²SCAN+SOC single point with density of states (10 atoms, 108 k-points, 864-point k-mesh for the density of states): 17 s on 16 vCPUs (AMD EPYC).", "Together these used 14 vCPU-minutes."]}}